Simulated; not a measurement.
{"title": "On α-AlF₃(01-12) with one added AlF₃ unit, BCl₃ hands one Cl to one Al atom, and leaves with one of the surface's halogen atoms", "sort": "barrier of a ligand exchange", "process": "A model of a step in thermal atomic layer etching. Materials and reagents are varied systematically, so this pair needn't be a known or workable etch.", "equation": "F* + BCl₃ → Cl* + BFCl₂", "notation": "A star marks what is bound to the surface. Each gas is the one written molecule, though some would condense or form dimers, as those of Al and Ga do strongly.", "surface": "α-AlF₃(01-12) with one added AlF₃ unit. The reacting atom is the added Al. It starts with 5 F as neighbours, of which 1 F is terminal. Only paths that hand the ligand to that atom were searched.", "series": [{"series": "On fluorides and fluorinated surfaces, BCl₃ hands one Cl to a metal atom, and leaves with one of the surface's halogen atoms", "what_changes": "the surface", "here": "α-AlF₃(01-12) with one added AlF₃ unit"}, {"series": "On surfaces of AlF₃, BCl₃ hands one Cl to a metal atom, and leaves with one of the surface's halogen atoms", "what_changes": "the face or the site", "here": "α-AlF₃(01-12) with one added AlF₃ unit"}, {"series": "On α-AlF₃(01-12) with one added AlF₃ unit, a reagent hands one Cl to one Al atom, and leaves with one of the surface's halogen atoms", "what_changes": "the reagent", "here": "BCl₃"}, {"series": "On α-AlF₃(01-12) with one added AlF₃ unit, MCl₃ hands one Cl to one Al atom, and leaves with one of the surface's halogen atoms", "what_changes": "the central atom M", "here": "B"}, {"series": "On α-AlF₃(01-12) with one added AlF₃ unit, a compound of B hands one Cl to one Al atom, and leaves with one of the surface's halogen atoms", "what_changes": "the ligands that stay", "here": "BCl₃"}, {"series": "On α-AlF₃(01-12) with one added AlF₃ unit, BCl₃ hands one Cl after another to one Al atom", "what_changes": "the number that the atom has already", "here": 0}, {"series": "On α-AlF₃(01-12) with one added AlF₃ unit, BL₃ hands one L to one Al atom, and leaves with one of the surface's halogen atoms", "what_changes": "the ligand L", "here": "Cl"}], "method": {"slab": "The slab was cut from the crystal, at r²SCAN+rVV10's lattice, as a stoichiometric and nonpolar one whose ending the learned potential PET-MAD chose. Both its sides were relaxed in r²SCAN+rVV10 before its lowest atoms were held. One formula unit was then put on top, in the lowest place that the potential found, as a model of a rough surface. For this record DFT relaxed all but the 56 held atoms of the slab's 196 (Al₄₉F₁₄₇), in a periodic cell of 13.87 by 13.87 Å at 88° (1.92 nm²) that is 27.5 Å high.", "dft": "Plane-wave PAW DFT in our DFT code, with a cutoff of 570 eV (around which the plane waves fade out), the Γ point alone, Gaussian smearing of 0.02 eV and a dipole correction. Each gas is one molecule in a box, at the same cutoff. Structures were converged on r²SCAN+rVV10's own forces, to 0.03 eV/Å unless a doubt says otherwise, by our optimiser, in which a learned potential only chooses the next point. Each energy is then a single point with a search for lower electronic states, magnetic ones included. The values in HSE06-D3(BJ), rev-vdW-DF2, RPBE and ωB97M-V are such single points on r²SCAN+rVV10's structures, and not those methods' own minima or saddles. RPBE has no dispersion term, so can put a state that dispersion binds, as it does a large adsorbed molecule, far too high. VASP 6.6.1 repeated r²SCAN+rVV10's single points, with its own PAW datasets and a cutoff of 600 eV.", "search": "Paths were searched with the potential PET-MAD (PET-MAD-S 1.6, learned from r²SCAN without spin), with D3(BJ) added. From 45 choices of reacting atoms it relaxed 216 poses with the bonds half made, tried to climb from 32 of them to saddles, and drove the bonds from 20 other starts, and found 44 paths, repeats included. The choices were of these sorts: B goes to a terminal F of the same Al atom; B goes to a bridging F of the same Al atom; B goes to a bridging F that isn't bonded to that Al atom. 5 of the lowest paths were then tried in DFT. The record gives one that runs downhill from the gas if there is one, and otherwise the lowest, preferring those without side reactions. Each saddle has a negative curvature in DFT, and was followed down on both sides. A lower path, or another reaction altogether, may exist. Any barrier between the gas and the path's start wasn't searched for in DFT. Where a path's products lie above its saddle, it was ranked mostly by their energy in the potential. The potential also searched for deeper bound states, from about 30 starts in which the ligand had already passed. In r²SCAN+rVV10, none had a rise to the products over 0.1 eV above the path's largest.", "zero_point_terms": "They are harmonic, from the vibrations of 10 atoms at and around the reacting bonds, with all the others held.", "warnings": "The optimiser's points go through the program's interface for dynamics, which can warn of a trajectory's energy whenever the search jumps to an unrelated structure. A real change of electronic state at a given structure shows against its single point, and is then listed as a doubt."}, "known_errors": ["This sort missed our check against the temperatures at which chlorosilanes begin to exchange Cl for F on fluoride powders, which tests only an order. Over 14 cases, the path's highest point over the free reagent in r²SCAN+rVV10 put 16 of 22 like pairs (73%) in the measured order, where the mark was 75% and chance gives 50%. No other reagent or sort of surface was tested. Si(CH₃)₄, which doesn't react, lay above SiCl₄ on 5 of the 5 fluorides that have both values, where the mark was 5 of 6. No single step's measured barrier was found.", "A search with twice the effort and another seed led DFT to a highest saddle or a product over 0.1 eV lower in 8 of 28 repeated cases (by up to 1.19 eV), and to another sort of outcome in 3. On bare oxides alone, it found a lower one in 4 of 7. A finer k-mesh changed 14 cases' energies by 0.003 eV on average (0.4% of their mean size), and by at most 0.01.", "Molecules and crystals passed our check of the changes between like cases, against measured or tabulated enthalpies, which include the vibrations that these energies lack. r²SCAN+rVV10's mean errors, with their shares of the enthalpies' mean size, were 0.17 eV (5%) for 19 sublimations of halides, 0.10 eV (9%) for 13 gaseous dimers and adducts, 0.31 eV (33%) for 9 gas reactions that each exchange two to four F for Cl (half of it from InF₃ alone) and 0.33 eV (35%) for 4 reactions that form gaseous acetylacetonates. In the first two groups its values mostly lie above the enthalpies. On r²SCAN+rVV10's structures the four shares were 4, 8, 50 and 52% in HSE06-D3(BJ); 11, 10, 39 and 46% in rev-vdW-DF2; 43, 42, 41 and 53% in RPBE; 4, 5, 35 and 24% in ωB97M-V.", "Energies are electronic ones, extrapolated to no smearing, with no zero-point, thermal or entropy terms and no spin–orbit coupling. They hold for this slab and coverage, and the slab's size wasn't varied for this case."], "doubts": ["Some of these results are doubtful; see the notes after them."], "reacting_bonds": {"site_and_mechanism": "B goes to a terminal F of the same Al atom", "bonds_to_form": ["Cl199–Al193", "B197–F195"], "bonds_to_break": ["B197–Cl199"], "bonds_free_to_break_or_stay": ["F195–Al193"]}, "outcome": "Two saddles were found on the path.", "values": [{"quantity": "barrier", "definition": "The energy of saddle 1 less that of the adsorbed complex. It's the path's largest rise from a minimum to a later saddle. The path itself starts 0.49 eV above the latter, and no barrier between those two was calculated.", "eV": {"r²SCAN+rVV10": 1.22, "HSE06-D3(BJ)": 1.17, "rev-vdW-DF2": 1.07, "RPBE": 0.58, "ωB97M-V": 1.19, "r²SCAN+rVV10 in VASP": 1.22}, "agreement": "The slab's 4 methods with dispersion span 0.15 eV, or 12% of r²SCAN+rVV10's value.", "zero_point_term_to_add_eV": {"r²SCAN+rVV10": -0.02}}, {"quantity": "saddle's energy from the gas", "definition": "The energy of saddle 1 less that of the reactants apart. It's negative where the saddle lies below the gas's level.", "eV": {"r²SCAN+rVV10": 0.16, "HSE06-D3(BJ)": 0.2, "rev-vdW-DF2": 0.28, "RPBE": 0.75, "ωB97M-V": 0.14, "r²SCAN+rVV10 in VASP": 0.17}, "agreement": "The slab's 4 methods with dispersion agree on the sign, and span 0.14 eV, or 88% of r²SCAN+rVV10's value. RPBE, without dispersion, has the same sign as r²SCAN+rVV10.", "zero_point_term_to_add_eV": {"r²SCAN+rVV10": 0.01}}, {"quantity": "reverse barrier", "definition": "The energy of saddle 1 less that of the path's end. It's the largest such rise on the way back from the path's end.", "eV": {"r²SCAN+rVV10": 0.89, "HSE06-D3(BJ)": 0.91, "rev-vdW-DF2": 0.84, "RPBE": 0.83, "ωB97M-V": 0.88, "r²SCAN+rVV10 in VASP": 0.9}, "agreement": "The slab's 4 methods with dispersion span 0.07 eV, or 8% of r²SCAN+rVV10's value.", "zero_point_term_to_add_eV": {"r²SCAN+rVV10": -0.02}}, {"quantity": "largest rise", "definition": "Each method's own largest rise from one state to a later one, between the reactants and the products, among the states that it calculated. In r²SCAN+rVV10 it's from the adsorbed complex to saddle 1.", "eV": {"r²SCAN+rVV10": 1.22, "HSE06-D3(BJ)": 1.17, "rev-vdW-DF2": 1.07, "RPBE": 0.75, "ωB97M-V": 1.19, "r²SCAN+rVV10 in VASP": 1.22}, "agreement": "The slab's 4 methods with dispersion span 0.15 eV, or 12% of r²SCAN+rVV10's value.", "zero_point_term_to_add_eV": {"r²SCAN+rVV10": -0.02}}, {"quantity": "adsorption energy", "definition": "The energy of the adsorbed complex less that of the reactants apart. It's negative where the gas binds. That state is a chemically bound adduct, with B197–F178 formed. Only places near the reacting sites were searched.", "eV": {"r²SCAN+rVV10": -1.06, "HSE06-D3(BJ)": -0.97, "rev-vdW-DF2": -0.79, "RPBE": 0.17, "ωB97M-V": -1.05, "r²SCAN+rVV10 in VASP": -1.05}, "agreement": "The slab's 4 methods with dispersion agree on the sign, and span 0.27 eV, or 25% of r²SCAN+rVV10's value. RPBE, without dispersion, has the opposite sign to r²SCAN+rVV10.", "zero_point_term_to_add_eV": {"r²SCAN+rVV10": 0.03}}, {"quantity": "reaction energy", "definition": "The energy of the products apart less that of the reactants apart. It's negative where the step releases energy. The surface after was relaxed from this path's end, and may not be in its lowest form.", "eV": {"r²SCAN+rVV10": -0.29, "HSE06-D3(BJ)": -0.32, "rev-vdW-DF2": -0.24, "RPBE": -0.24, "ωB97M-V": -0.33, "r²SCAN+rVV10 in VASP": -0.29}, "agreement": "The slab's 4 methods with dispersion agree on the sign, and span 0.09 eV, or 31% of r²SCAN+rVV10's value. RPBE, without dispersion, has the same sign as r²SCAN+rVV10.", "zero_point_term_to_add_eV": {"r²SCAN+rVV10": 0.01}}, {"quantity": "reaction energy before anything leaves", "definition": "The energy of the path's end less that of the reactants apart.", "eV": {"r²SCAN+rVV10": -0.73, "HSE06-D3(BJ)": -0.71, "rev-vdW-DF2": -0.55, "RPBE": -0.08, "ωB97M-V": -0.74, "r²SCAN+rVV10 in VASP": -0.73}, "agreement": "The slab's 4 methods with dispersion agree on the sign, and span 0.19 eV, or 26% of r²SCAN+rVV10's value. RPBE, without dispersion, has the same sign as r²SCAN+rVV10.", "zero_point_term_to_add_eV": {"r²SCAN+rVV10": 0.02}}, {"quantity": "desorption energy of what leaves", "definition": "The energy of the products apart less that of the path's end. It includes the surface's relaxation afterwards, and no barrier to it was searched for.", "eV": {"r²SCAN+rVV10": 0.44, "HSE06-D3(BJ)": 0.39, "rev-vdW-DF2": 0.32, "RPBE": -0.15, "ωB97M-V": 0.42, "r²SCAN+rVV10 in VASP": 0.44}, "agreement": "The slab's 4 methods with dispersion agree on the sign, and span 0.12 eV, or 27% of r²SCAN+rVV10's value. RPBE, without dispersion, has the opposite sign to r²SCAN+rVV10.", "zero_point_term_to_add_eV": {"r²SCAN+rVV10": -0.02}}], "rate_constants": {"about": "log₁₀ of rates in s⁻¹ over one saddle at one site, by harmonic transition-state theory. Each takes its method's energies, and r²SCAN+rVV10's quantum vibrations of the atoms that the zero-point terms cover, with those under 50 cm⁻¹ raised to that. The spread is that of the methods with dispersion. It isn't the whole error, since tunnelling, other paths, anharmonic motion and the other atoms' entropy are left out. None is given where a barrier is too low for the theory, or from a molecule that the method binds by under 3kT. They haven't been checked against measurements, and aren't rates of growth or etching.", "tables": [{"of": "From the gas over saddle 1. It's for a free site and an ideal gas at 1 Torr, and holds while adsorbed molecules mostly desorb again. None is given where they would mostly fill the site.", "rates": [{"celsius": 150, "log10_per_second": {"r²SCAN+rVV10": -1.7, "HSE06-D3(BJ)": -2.1, "rev-vdW-DF2": -3.1, "RPBE": -8.6, "ωB97M-V": -1.4}, "spread_in_decades": 1.7}, {"celsius": 250, "log10_per_second": {"r²SCAN+rVV10": -1.1, "HSE06-D3(BJ)": -1.5, "rev-vdW-DF2": -2.3, "RPBE": -6.8, "ωB97M-V": -0.9}, "spread_in_decades": 1.4}, {"celsius": 350, "log10_per_second": {"r²SCAN+rVV10": -0.8, "HSE06-D3(BJ)": -1.0, "rev-vdW-DF2": -1.7, "RPBE": -5.5, "ωB97M-V": -0.6}, "spread_in_decades": 1.1}]}, {"of": "From the adsorbed complex over saddle 1. The molecule can desorb instead, so this doesn't rank gases by how readily they react.", "rates": [{"celsius": 150, "log10_per_second": {"r²SCAN+rVV10": -1.2, "HSE06-D3(BJ)": -0.7, "rev-vdW-DF2": 0.6, "RPBE": null, "ωB97M-V": -0.9}, "spread_in_decades": 1.8}, {"celsius": 250, "log10_per_second": {"r²SCAN+rVV10": 1.6, "HSE06-D3(BJ)": 2.0, "rev-vdW-DF2": 3.0, "RPBE": null, "ωB97M-V": 1.8}, "spread_in_decades": 1.4}, {"celsius": 350, "log10_per_second": {"r²SCAN+rVV10": 3.4, "HSE06-D3(BJ)": 3.8, "rev-vdW-DF2": 4.6, "RPBE": null, "ωB97M-V": 3.7}, "spread_in_decades": 1.2}]}, {"of": "Backwards from the path's end over saddle 1. The molecule can desorb instead, so this doesn't rank gases by how readily they react.", "rates": [{"celsius": 150, "log10_per_second": {"r²SCAN+rVV10": 1.1, "HSE06-D3(BJ)": 1.0, "rev-vdW-DF2": 1.8, "RPBE": null, "ωB97M-V": 1.2}, "spread_in_decades": 0.8}, {"celsius": 250, "log10_per_second": {"r²SCAN+rVV10": 3.1, "HSE06-D3(BJ)": 3.0, "rev-vdW-DF2": 3.6, "RPBE": null, "ωB97M-V": 3.2}, "spread_in_decades": 0.6}, {"celsius": 350, "log10_per_second": {"r²SCAN+rVV10": 4.5, "HSE06-D3(BJ)": 4.3, "rev-vdW-DF2": 4.9, "RPBE": null, "ωB97M-V": 4.5}, "spread_in_decades": 0.6}]}]}, "notes": ["Where two minima follow each other on the path, the saddle between them wasn't located. They can differ in conformation or in bonding."], "states": {"about": "All of these are r²SCAN+rVV10's, unless a key names another method. An atom's number is its place in the cell, and a bonded neighbour is any atom within about 1.3 times the sum of the covalent radii, which at a saddle can be a mere contact. Energies count from the surface before the step, with any arriving gas far away. An imaginary wavenumber is from DFT's curvature along a direction that the optimiser's model gave, so its size is a lower limit. Stiff vibrations are the harmonic ones above 1300 cm⁻¹, of the atoms around the reacting bonds alone. A slab's gap and edges are those of the whole thin slab at its k-points, surface states and underside included, so they aren't the material's own. Where a molecule has no bound empty level, its LUMO is a state of its box. The dipole is the whole cell's, and is positive where its positive end is on top.", "in_order": [{"state": "the surface before the step", "is": "a minimum", "lengths_Å": {"F195–Al193": 1.63}, "bonded_neighbours_Å": {"Al193": "F195 1.63, F181 1.83, F196 1.84, F194 1.84, F183 1.85", "F195": "Al193 1.63"}, "bader_charges_e": {"Al193": 2.64, "F195": -0.86}, "gap_eV": {"r²SCAN+rVV10": 6.67, "HSE06-D3(BJ)": 8.11}, "band_edges_from_the_vacuum_eV": {"r²SCAN+rVV10": {"highest_filled": -9.94, "lowest_empty": -3.27}, "HSE06-D3(BJ)": {"highest_filled": -11.13, "lowest_empty": -3.02}}, "dipole_e_Å": 0.18}, {"state": "the arriving gas", "is": "a molecule of BCl₃", "lengths_Å": {"B197–Cl199": 1.74}, "bonded_neighbours_Å": {"B197": "Cl198 1.74, Cl199 1.74, Cl200 1.74", "Cl199": "B197 1.74"}, "bader_charges_e": {"B197": 2.12, "Cl199": -0.71}, "homo_lumo_gap_eV": {"r²SCAN+rVV10": 5.6, "HSE06-D3(BJ)": 6.52}}, {"state": "the adsorbed complex", "is": "a minimum off the path, the lowest that was found with the gas whole, which may lie at another site", "energy_eV": -1.06, "lengths_Å": {"B197–Cl199": 1.77, "B197–F178": 1.5, "Cl198–Al16": 2.38}, "bonded_neighbours_Å": {"Al16": "F103 1.76, F101 1.78, F100 1.81, F102 1.82, F104 1.82, Cl198 2.38", "F178": "B197 1.50, Al18 1.81", "B197": "F178 1.50, Cl199 1.77, Cl200 1.78, Cl198 1.99", "Cl198": "B197 1.99, Al16 2.38", "Cl199": "B197 1.77"}, "bader_charges_e": {"Al16": 2.64, "F178": -0.89, "B197": 2.17, "Cl198": -0.71, "Cl199": -0.7, "sum over the atoms from the gas": 0.05}, "gap_eV": {"r²SCAN+rVV10": 5.25, "HSE06-D3(BJ)": 6.16}, "dipole_e_Å": 0.21, "other_bonds_since_the_reactants": "Al16–Cl198 and F178–B197 formed"}, {"state": "the path's start", "is": "a minimum", "energy_eV": -0.57, "lengths_Å": {"Cl199–Al193": 5.27, "B197–F195": 4.36, "B197–Cl199": 1.78, "F195–Al193": 1.63}, "other_bonds_since_the_reactants": "Al16–Cl199 formed"}, {"state": "saddle 1", "is": "a saddle", "energy_eV": 0.16, "lengths_Å": {"Cl199–Al193": 2.72, "B197–F195": 1.67, "B197–Cl199": 1.86, "F195–Al193": 1.74}, "angles_deg": {"B197–Cl199–Al193": 76, "F195–Al193–Cl199": 68, "Cl199–B197–F195": 95, "Al193–F195–B197": 116}, "imaginary_wavenumber_per_cm": 79, "bonded_neighbours_Å": {"Al193": "F195 1.74, F183 1.83, F194 1.84, F181 1.84, F196 1.87, Cl199 2.72", "F195": "B197 1.67, Al193 1.74", "B197": "F195 1.67, Cl200 1.76, Cl198 1.78, Cl199 1.86", "Cl199": "B197 1.86, Al193 2.72"}, "bader_charges_e": {"Al193": 2.64, "F195": -0.87, "B197": 2.16, "Cl199": -0.71}, "gap_eV": {"r²SCAN+rVV10": 4.67, "HSE06-D3(BJ)": 5.59}, "dipole_e_Å": 0.05}, {"state": "intermediate 1", "is": "a minimum", "energy_eV": 0.09, "lengths_Å": {"Cl199–Al193": 2.32, "B197–F195": 1.5, "B197–Cl199": 1.99, "F195–Al193": 1.86}}, {"state": "intermediate 2", "is": "a minimum", "energy_eV": 0.09, "lengths_Å": {"Cl199–Al193": 2.31, "B197–F195": 1.5, "B197–Cl199": 2.0, "F195–Al193": 1.87}}, {"state": "saddle 2", "is": "a saddle", "energy_eV": 0.12, "lengths_Å": {"Cl199–Al193": 2.2, "B197–F195": 1.42, "B197–Cl199": 2.21, "F195–Al193": 2.07}, "angles_deg": {"B197–Cl199–Al193": 83, "F195–Al193–Cl199": 75, "Cl199–B197–F195": 89, "Al193–F195–B197": 112}, "imaginary_wavenumber_per_cm": 75, "bonded_neighbours_Å": {"Al193": "F181 1.83, F196 1.85, F194 1.89, F183 1.89, F195 2.07, Cl199 2.20", "F195": "B197 1.42, Al193 2.07", "B197": "F195 1.42, Cl198 1.75, Cl200 1.76, Cl199 2.21", "Cl199": "Al193 2.20, B197 2.21"}, "bader_charges_e": {"Al193": 2.62, "F195": -0.89, "B197": 2.19, "Cl199": -0.7}, "gap_eV": {"r²SCAN+rVV10": 5.23, "HSE06-D3(BJ)": 6.17}, "dipole_e_Å": 0.38}, {"state": "the path's end", "is": "a minimum", "energy_eV": -0.73, "lengths_Å": {"Cl199–Al193": 2.06, "B197–F195": 1.32, "B197–Cl199": 4.19, "F195–Al193": 3.56}, "bonded_neighbours_Å": {"Al193": "F181 1.83, F196 1.84, F194 1.85, F183 1.87, Cl199 2.06", "F195": "B197 1.32", "B197": "F195 1.32, Cl200 1.74, Cl198 1.74", "Cl199": "Al193 2.06"}, "bader_charges_e": {"Al193": 2.6, "F195": -0.85, "B197": 2.28, "Cl199": -0.8}, "gap_eV": {"r²SCAN+rVV10": 5.04, "HSE06-D3(BJ)": 5.99}, "dipole_e_Å": 0.21}, {"state": "the surface after the step", "is": "a minimum", "lengths_Å": {"Cl199–Al193": 2.06}, "bonded_neighbours_Å": {"Al193": "F181 1.83, F194 1.85, F196 1.85, F183 1.86, Cl199 2.06", "Cl199": "Al193 2.06"}, "bader_charges_e": {"Al193": 2.6, "Cl199": -0.8}, "gap_eV": {"r²SCAN+rVV10": 5.62, "HSE06-D3(BJ)": 6.56}, "band_edges_from_the_vacuum_eV": {"r²SCAN+rVV10": {"highest_filled": -8.82, "lowest_empty": -3.2}, "HSE06-D3(BJ)": {"highest_filled": -9.51, "lowest_empty": -2.95}}, "dipole_e_Å": 0.25}, {"state": "the leaving gas", "is": "a molecule of BCl₂F", "lengths_Å": {"B197–F195": 1.31}, "stiff_vibrations_per_cm": [1323], "bonded_neighbours_Å": {"F195": "B197 1.31", "B197": "F195 1.31, Cl198 1.74, Cl200 1.74"}, "bader_charges_e": {"F195": -0.84, "B197": 2.27}, "homo_lumo_gap_eV": {"r²SCAN+rVV10": 6.59, "HSE06-D3(BJ)": 7.53}}]}, "structures": {"about": "Positions in Å of the reacting groups and the atoms that hold them, with the vacuum along +z. The minima and saddles are r²SCAN+rVV10's. The slab is periodic in its plane, so two bonded atoms may be printed a cell apart.", "the path's start": "Al16 -2.94 3.88 14.75; F181 3.49 0.85 16.38; F183 1.02 3.40 16.56; Al193 2.29 2.09 16.97; F194 1.06 0.84 16.40; F195 2.29 2.06 18.60; F196 3.59 3.27 16.43; B197 -1.51 4.19 18.32; Cl198 -1.03 5.80 17.94; Cl199 -2.80 3.39 17.40; Cl200 -0.79 3.29 19.61", "saddle 1": "Al16 -2.94 3.87 14.64; F181 3.49 0.82 16.40; F183 1.09 3.36 16.58; Al193 2.28 2.04 17.03; F194 1.10 0.78 16.39; F195 3.02 2.12 18.60; F196 3.56 3.24 16.38; B197 2.00 2.42 19.89; Cl198 2.03 4.20 20.05; Cl199 0.47 1.77 19.05; Cl200 2.61 1.44 21.21", "saddle 2": "Al16 -2.94 3.87 14.64; F181 3.48 0.81 16.40; F183 1.08 3.36 16.57; Al193 2.33 2.04 17.11; F194 1.10 0.80 16.38; F195 3.88 2.11 18.48; F196 3.54 3.25 16.39; B197 3.45 1.83 19.80; Cl198 3.60 3.18 20.91; Cl199 1.36 1.83 19.07; Cl200 3.79 0.19 20.32", "the path's end": "Al16 -2.94 3.88 14.63; F181 3.49 0.83 16.39; F183 1.04 3.36 16.57; Al193 2.30 2.06 17.02; F194 1.07 0.81 16.41; F195 5.80 2.18 17.61; F196 3.55 3.26 16.40; B197 6.38 2.98 18.49; Cl198 5.49 4.36 19.07; Cl199 2.34 1.99 19.08; Cl200 7.89 2.49 19.19"}, "notes_on_the_results": {"doubts": ["The path's start lies 0.49 eV above the adsorbed complex. No path up to it was converged, so a higher saddle may lie there.", "The barrier counts from a state in which one of the gas's ligands is also bonded to another metal atom than the reacting one, and so includes its release from there.", "In the adsorbed complex, from which the barrier counts, the gas is bonded to Al16 and F178 and not to the reacting site. In r²SCAN+rVV10 0.49 eV of that value is its move from there to the path's start."]}, "run_times": ["search for a molecule's low forms with the learned potential OrbMol-v2, 2 runs (4 atoms): 10 to 11 s each on 8 vCPUs (AMD EPYC).", "search for the step's paths with the learned potential PET-MAD and D3(BJ) (200 atoms): 7,746 s on 16 vCPUs (AMD EPYC).", "r²SCAN+rVV10 relaxation in our DFT code, with the learned potential PET-MAD choosing the steps, 9 runs (196 to 200 atoms): 94 to 417 s each on 16 vCPUs (AMD EPYC, Intel Xeon).", "r²SCAN+rVV10 single point in our DFT code, with a search for lower electronic states, 15 runs (196 to 200 atoms): 96 to 296 s each on 16 vCPUs (AMD EPYC, Intel Xeon).", "r²SCAN+rVV10 relaxation of a molecule in our DFT code, with the learned potential PET-MAD choosing the steps, 3 runs (4 atoms): 17 to 27 s each on 8 vCPUs (AMD EPYC).", "r²SCAN+rVV10 single point of a molecule in our DFT code, with a search for lower electronic states, 5 runs (4 atoms): 17 to 38 s each on 8 vCPUs (AMD EPYC).", "r²SCAN+rVV10 search for saddles and their ends in our DFT code, with the learned potential PET-MAD choosing the steps (200 atoms): 3,272 s on 16 vCPUs (AMD EPYC).", "rev-vdW-DF2 single point of a molecule in our DFT code, with a search for lower electronic states, 4 runs (4 atoms): 12 to 36 s each on 8 vCPUs (AMD EPYC).", "RPBE single point of a molecule in our DFT code, with a search for lower electronic states, 4 runs (4 atoms): 7 to 18 s each on 8 vCPUs (AMD EPYC).", "HSE06-D3(BJ) single point of a molecule in our DFT code, with a search for lower electronic states, 4 runs (4 atoms): 13 to 36 s each on 8 vCPUs (AMD EPYC).", "ωB97M-V single point of a molecule in our DFT code, with a search for lower electronic states, 4 runs (4 atoms): 33 to 93 s each on 8 vCPUs (AMD EPYC).", "rev-vdW-DF2 single point in our DFT code, with a search for lower electronic states, 3 runs (196 atoms): 75 to 115 s each on 16 vCPUs (AMD EPYC).", "RPBE single point in our DFT code, with a search for lower electronic states, 3 runs (196 atoms): 58 to 93 s each on 16 vCPUs (AMD EPYC, Intel Xeon).", "HSE06-D3(BJ) single point in our DFT code, with a search for lower electronic states, 3 runs (196 atoms): 17 to 22 s each on one H200.", "ωB97M-V single point in our DFT code, with a search for lower electronic states, 3 runs (196 atoms): 41 to 52 s each on one H200.", "rev-vdW-DF2 single points on 5 structures in our DFT code, with a search for lower electronic states (200 atoms): 429 s on 16 vCPUs (AMD EPYC).", "RPBE single points on 5 structures in our DFT code, with a search for lower electronic states (200 atoms): 456 s on 16 vCPUs (AMD EPYC).", "HSE06-D3(BJ) single points on 5 structures in our DFT code, with a search for lower electronic states (200 atoms): 94 s on one H100.", "ωB97M-V single points on 5 structures in our DFT code, with a search for lower electronic states (200 atoms): 211 s on one H200.", "r²SCAN+rVV10 force constants by finite differences in our DFT code, 6 runs (196 to 200 atoms): 635 to 1,178 s each on 16 vCPUs (AMD EPYC, Intel Xeon).", "r²SCAN+rVV10 force constants by finite differences in our DFT code, 2 runs (4 atoms): 57 to 77 s each on 8 vCPUs (AMD EPYC).", "search for bound states with the learned potential PET-MAD and D3(BJ) (200 atoms): 636 s on 16 vCPUs (AMD EPYC).", "search for low forms with the learned potential PET-MAD and D3(BJ) (196 atoms): 1,807 s on 16 vCPUs (Intel Xeon).", "r²SCAN+rVV10 relaxation of a molecule in our DFT code, with the learned potential OrbMol-v2 choosing the steps, 2 runs (4 atoms): 14 to 22 s each on 16 vCPUs (AMD EPYC)."]}